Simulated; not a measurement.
{"formula": "FrCoVF6", "space_group": "C2/m", "property": "magnetic ordering temperature, exchange couplings and magnons", "method": {"name": "r²SCAN+U (U = 2.3 eV on Co and 1 eV on V) fit to collinear orders' energies, with a classical Monte Carlo", "program": "The DFT code and UppASD 6.0.2", "known_error": "On oxides and fluorides with a U it was mostly too low, and came within a quarter of the measured ordering temperature for 7 of 9 in our first test but only 1 of 11 in a second, where it gave 0.1 to 2 times the measured one, and it was far too high for a ferromagnetic iodide."}, "notes": ["The couplings are from the energies of collinear orders, with the relaxed crystal held. 25 runs were made, in cells of up to 36 atoms. The k-meshes have 18 to 27 points.", "The Curie–Weiss temperature is much rougher than an ordering temperature, and can have the wrong sign where couplings compete.", "A coupling's neighbours are the number of such pairs that an atom of its first site has, on average.", "With a U the couplings and magnons may still be too strong. Classical spins order too low, which can hide that in the temperature.", "An element's sites are numbered as they come in the structure.", "The values leave out spin–orbit coupling.", "The remaining notes are on the crystal's structure and ground state.", "Nearly all the compounds of Fr from which the hull is built are copies of like elements' compounds, so a missing competing phase is likelier than usual.", "In our tests on five chlorides and bromides, the gap in r²SCAN with a U was up to 1.5 eV too narrow. We have tested no fluoride, whose gap may be several eV too narrow.", "r²SCAN+U can choose the wrong magnetic order, or give one to a crystal that really has none.", "With a U, an order of the d orbitals can distort a crystal far more than it really does."], "caution": "Some of these results are doubtful; see the notes after them.", "values": {"curie_temperature_K": 8.1, "mean_field_temperature_K": 20, "curie_weiss_temperature_K": -35, "model_keeps_the_order": true, "magnon_bandwidth_meV": 7.3, "spin_wave_stiffness_meV_Å2": 36, "exchange_stiffness_pJ_per_m": 0.1, "mean_spins_with_what_they_induce_μB": {"Co": 3.0, "V1": 2.0, "V2": 2.0}, "chief_couplings": [{"pair": "Co–Co", "distance_Å": 3.68, "neighbours": 2, "spins": "parallel", "J_meV": -1.55}, {"pair": "Co–Co", "distance_Å": 6.45, "neighbours": 2, "spins": "parallel", "J_meV": 0.17}, {"pair": "Co–Co", "distance_Å": 6.45, "neighbours": 2, "spins": "parallel", "J_meV": -0.07}, {"pair": "Co–Co", "distance_Å": 7.36, "neighbours": 2, "spins": "parallel", "J_meV": 0.02}, {"pair": "Co–Co", "distance_Å": 7.42, "neighbours": 2, "spins": "parallel", "J_meV": 0.18}, {"pair": "Co–V1", "distance_Å": 3.71, "neighbours": 2, "spins": "opposed", "J_meV": -2.05}, {"pair": "Co–V1", "distance_Å": 6.47, "neighbours": 2, "spins": "opposed", "J_meV": -0.02}, {"pair": "Co–V2", "distance_Å": 3.71, "neighbours": 2, "spins": "opposed", "J_meV": -1.48}, {"pair": "Co–V2", "distance_Å": 6.46, "neighbours": 2, "spins": "opposed", "J_meV": -0.02}, {"pair": "V1–V2", "distance_Å": 3.75, "neighbours": 2, "spins": "parallel", "J_meV": -1.04}, {"pair": "V1–V2", "distance_Å": 6.41, "neighbours": 4, "spins": "parallel", "J_meV": -0.02}]}, "structure": {"cell": {"a": 12.878, "b": 7.361, "c": 7.492, "beta": 125.45}, "sites": [["Fr", "4i", 0.3782, 0, 0.631], ["Co", "4e", 0.25, 0.25, 0], ["V", "2a", 0, 0, 0], ["V", "2c", 0, 0, 0.5], ["F", "4i", 0.0645, 0, 0.3144], ["F", "4i", 0.3233, 0, 0.0681], ["F", "8j", 0.1224, 0.1856, 0.0711], ["F", "8j", 0.1224, 0.1857, 0.6738]], "relaxed_in": "r²SCAN+U (U = 2.3 eV on Co and 1 eV on V)", "starting_structure": "a guess, made by putting other elements into another crystal's structure, with its cell estimated from like compounds, by learned potentials and a fit to DFT's volumes"}, "ground_state": {"method": "r²SCAN+U", "program": "dft", "energy_above_hull_meV_per_atom": 0, "magnetic_order": "ferrimagnetic"}, "notes_on_the_results": {"notes": ["They are fitted to E = −Σ J e·e over pairs of unit vectors, so a positive J favours parallel spins. There are 16 couplings, out to 7.4 Å, which take in those of longer bonds. Of the couplings, 5 are too small to tell from none, and taken as none. The fit has no separate term for 6 bonds within that reach, the shortest at 7.42 Å, so their couplings are either missing or taken in by others. The fit misses the energies by 0.01 meV per spin, where those energies span 7.1 meV per spin.", "All of one atom's couplings add up to: Co +4.66, V1 +6.12, V2 +3.81 meV. In such a sum each counts as positive where it favours this order. In the model, parallel spins lie 7.1 meV per spin above this order, with the structure held.", "In the model this order is stable against every small turn, so no spiral, canting or other order lies lower.", "Couplings that oppose this order cancel 36% of those that favour it. The Monte Carlo's figure is sensitive to errors in that share. In a ferrimagnet the Curie–Weiss temperature describes only the susceptibility far above the transition, and says little about the transition itself.", "The magnons are from linear spin-wave theory without anisotropy. Their stiffness is the geometric mean of three principal values that run from 13 to 110 meV Å².", "With the same couplings, quantum spins that all had one S would have mean-field and Curie–Weiss temperatures (S + 1)/S times as large as these classical ones. But the model's moments differ in size, and if the real spins do too, no such factor holds.", "The remaining notes are on the crystal's structure and ground state.", "The crystal's relaxation began in space group Imma with 18 atoms in the primitive cell, and didn't keep that symmetry."]}, "run_times": {"this_property": ["r²SCAN+U single point, 5 runs (18 atoms, 3×3×3 k-mesh, spin-polarised): 87 s to 2.0 min each on 4 vCPUs (Intel Xeon), summing to 8.4 min.", "r²SCAN+U single point, 20 runs (36 atoms, 18 k-points, spin-polarised): 53 s to 4.3 min each on 16 vCPUs, summing to 36 min.", "UppASD, classical Heisenberg Monte Carlo temperature scan with the model's ground state and spin waves (4 spins and 32 couplings per cell, supercells of some thousands of spins): 33 s on 16 vCPUs (AMD EPYC).", "Together these used 10 vCPU-hours."]}}